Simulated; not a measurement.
{"formula": "K3NiO2", "space_group": "P4_2/mnm", "property": "dielectric response", "method": {"name": "r²SCAN finite displacements for the vibrations and the Born charges, by forces and Berry phases, and HSE06 perturbation theory for the electronic permittivity, at 0 K, in its magnetic order", "program": "dft", "known_error": "In our tests of this method on magnetic insulators in which HSE06 gave a value, most of them with a U, the electronic permittivity was typically 5% from the measured one (12 crystals, whose mean errors reached 10%), and the static one typically 7% (15, many measured at room temperature, whose mean errors reached 21%)."}, "notes": ["Perturbation theory here doesn't take r²SCAN with spin, so the electronic permittivity is HSE06's, on the same structure.", "The indices and the reflectance, at normal incidence, hold well below the gap and above the vibrations, and the polarisability is by Clausius and Mossotti's relation. A single permittivity is a mean over directions, and the single index and the reflectance follow from the mean electronic permittivity. The principal indices are listed lowest first, and the birefringence is their spread.", "Tensors have x along a and y in the plane of a and b, and a Born tensor is that of the atom at its site's listed position, with a row for each direction of the field. An element's sites are numbered in the structure's order.", "The listed frequencies are harmonic, at Γ and transverse, with each degenerate set given once. Stability away from Γ wasn't calculated.", "The remaining notes are on the crystal's structure and ground state.", "r²SCAN can choose the wrong magnetic order, or give one to a crystal that really has none."], "caution": "Some of these results are doubtful; see the notes after them.", "values": {"static_permittivity": null, "electronic_permittivity": 3.02, "ionic_permittivity": null, "refractive_index": 1.74, "principal_refractive_indices": [1.709, 1.751, 1.751], "birefringence": 0.043, "reflectance_below_the_gap": 0.073, "electronic_polarisability_Å3_per_formula_unit": 12.1, "static_permittivity_tensor": null, "electronic_permittivity_tensor": [[3.07, 0, 0], [0, 3.07, 0], [0, 0, 2.92]], "born_charges_e": [{"site": "K1", "mean": 1.28, "tensor": [[1.34, 0.22, 0], [0.22, 1.34, 0], [0, 0, 1.15]]}, {"site": "K2", "mean": 1.09, "tensor": [[1.08, 0.04, 0], [-0.04, 1.08, 0], [0, 0, 1.1]]}, {"site": "Ni", "mean": -0.21, "tensor": [[0.28, -1.95, 0], [-1.95, 0.28, 0], [0, 0, -1.19]]}, {"site": "O", "mean": -1.62, "tensor": [[-1.89, -1.01, 0], [-1.01, -1.89, 0], [0, 0, -1.08]]}], "infrared_active_frequencies_cm-1": [28, 68, 93, 131, 138, 150, 211, 223, 278, 683], "permittivity_that_each_adds": null, "other_optical_frequencies_cm-1": [61, 101, 108, 115, 130, 141, 151, 179, 194, 220, 234, 658, 677], "highest_polar_longitudinal_frequency_cm-1": 732}, "structure": {"cell": {"a": 6.048, "c": 6.901}, "sites": [["K", "2a", 0, 0, 0], ["K", "4d", 0, 0.5, 0.25], ["Ni", "2b", 0, 0, 0.5], ["O", "4f", 0.2951, 0.2951, 0]], "relaxed_in": "r²SCAN", "starting_structure": "a calculated one from the Materials Project"}, "ground_state": {"method": "r²SCAN", "program": "dft", "energy_above_hull_meV_per_atom": 0, "magnetic_order": "ferromagnetic", "kind_of_order_is_decided_in_this_method": false}, "notes_on_the_results": {"notes": ["The static permittivity is too unsure to count as a result. It rests on a polar vibration so soft, at 28 cm⁻¹, that a small error in the forces would change it by more than a fifth. As calculated, the static permittivity would be 23.0 in the plane of a and b and 11.4 along c, with a mean of 19.1. The polar vibrations' mean frequency, weighted by what each adds and taken over inverse squares, is only roughly 33 cm⁻¹.", "The lowest optical vibration's kinetic energy is 89% K, and the highest one's 67% O and 33% Ni.", "Where the gap without exact exchange is narrow or closed, as it is here, HSE06's electronic permittivity can be far off.", "The structure's symmetry forbids piezoelectricity.", "For comparison, the crystal was relaxed again and calculated wholly in PBEsol, with a U of 6.2 eV on Ni. Its volume there is 1.2% smaller. Its gap on the k-mesh is then 1.80 eV. That gives a mean electronic permittivity of 3.25 and no firm static one, with the lowest vibration at 23 cm⁻¹. That relaxation, and any run in PBEsol with phonons or Berry phases, count in this record's times, but not in its values.", "The remaining notes are on the crystal's structure and ground state.", "The magnetic order is undecided, since the lowest states are too close to rank with confidence.", "The gap depends on the order: in r²SCAN and on the same k-points, another state, with opposed spins and no net moment, has a gap that is 0.09 eV wider.", "Without a U, the gap in r²SCAN of a compound with moments on an open d shell can be several times too narrow."]}, "run_times": {"this_property": ["r²SCAN finite-difference Γ-point phonons with their ground state, 2 runs (12 atoms, spin-polarised): 2.4 min (5×5×5 k-mesh) and 5.7 min (320 k-points) on 16 vCPUs (AMD EPYC).", "r²SCAN single point with Berry-phase polarisation (12 atoms, 6×6×6 k-mesh, spin-polarised): 26 s on 4 vCPUs (AMD EPYC).", "r²SCAN single point with Berry-phase polarisation, 9 runs (12 atoms, 6×6×6 k-mesh, spin-polarised): 16 to 46 s each on 16 vCPUs (AMD EPYC), summing to 4.2 min.", "HSE06 single point (12 atoms, 36 k-points, spin-polarised): 27 s on 16 vCPUs (AMD EPYC).", "HSE06 DFPT permittivity and Born charges with their ground state (12 atoms, 36 k-points, further k-points of its own for the field's response, spin-polarised): 2.5 min on 32 vCPUs (AMD EPYC).", "PBEsol+U single point, 2 runs (12 atoms, spin-polarised): 9 s (36 k-points) and 18 s (150 k-points) on 4 vCPUs (AMD EPYC).", "PBEsol+U relaxation (12 atoms, 36 k-points, spin-polarised, 4 steps): 14 s on 4 vCPUs (AMD EPYC).", "PBEsol+U single point with band energies, 2 runs (12 atoms, 150 k-points, spin-polarised): 16 s (bands at 3 k-points) and 28 s (bands at 46 k-points) on 4 vCPUs (AMD EPYC).", "PBEsol+U DFPT Γ-point phonons, permittivity and Born charges with their ground state (12 atoms, 64 k-points, 64-point k-mesh for the field's response in a reduced basis, 160-point k-mesh for the sum of the electric susceptibility, spin-polarised): 5.2 min on 16 vCPUs (AMD EPYC).", "Together these used 6.3 vCPU-hours."]}}